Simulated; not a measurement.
{"material": "monolayer PtSe₂ on Ta(111)", "family": "contacts to monolayer semiconductors", "design": {"channel": "PtSe2", "contact": "Ta", "face": "(111)"}, "method": "r²SCAN+rVV10 with PAW at 420 eV and 0.1 eV of Gaussian smearing relaxes one sheet on a slab at least 6.5 Å thick, from a structure that the learned potential PET-MAD has chosen and relaxed. A metal's values are the mean of two thicknesses. The free sheet's band edges are HSE06's, with spin–orbit shifts from r²SCAN in VASP.", "check_against_measurements": {"summary": "Against published spectra of 18 monolayers on clean conductors (such as those of Bruix et al.), hole barriers were 0.20 eV off (root mean square, and 0.64 at worst), and the change from one channel to another 0.13 eV off, while three monolayer transistors' electron barriers (Xing et al. and Liu et al.) were 0.16 to 0.63 eV under the calculated ones. The change from one contact to another is much less sure: in those spectra it was 0.23 eV off, no better than predicting no change (0.20), and in devices, mostly of thicker flakes that were calculated as one sheet, it was 0.34 eV off against 0.42, a gain that rests on one laboratory's series, with only 5 of 14 large calculated changes measured at half their size or more. One more measured contact gave no result, as its relaxation didn't settle. A later comparison, with one spectrum each of MoSSe, WSSe, PtTe₂, phosphorene, arsenene and PbI₂ (such as that of Sakano et al.), was worse: their hole barriers were 0.38 eV off (0.73 for phosphorene), and a change of channel 0.41 eV, against 0.73 for predicting none. Beyond those, only the dichalcogenides of Mo and W, PtSe₂, InSe and GaSe were compared. The other properties, the metallic compounds and most of the other contacts weren't.", "properties": {"electron barrier": {"bar": "missed, with an error of 0.23 eV in a change of contact in spectra, against 0.20 for predicting no change, though it met the bar in devices and, over all the spectra, for a change of channel", "least_change_taken_as_resolved": "0.45 eV"}, "hole barrier": {"bar": "missed, with an error of 0.23 eV in a change of contact in spectra, against 0.20 for predicting no change, though it met the bar in devices and, over all the spectra, for a change of channel", "least_change_taken_as_resolved": "0.45 eV"}}, "failed": {"a barrier's change between two contacts, against spectra": "an error in a change of 0.23 eV, against a bar of 0.40 and 0.20 for predicting no change, though it beat that against devices"}}, "no_result": "The atoms were still rearranging after 26 steps of relaxation.", "run_times": ["starting structure from the learned potential PET-MAD, 2 runs (153 to 165 atoms): 187 to 270 s each on 16 vCPUs (AMD EPYC).", "r²SCAN+rVV10 relaxation in our DFT code, 5 runs (153 to 165 atoms): 614 to 5,909 s each on 60 vCPUs (AMD EPYC, Intel Xeon).", "r²SCAN+rVV10 single point in our DFT code (165 atoms): 230 s on 60 vCPUs (AMD EPYC).", "r²SCAN+rVV10 single points on the whole and its two parts in our DFT code (165 atoms): 685 s on 60 vCPUs (AMD EPYC)."]}